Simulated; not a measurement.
{"formula": "Mn3Fe8Si5", "space_group": "Pm-3m", "property": "vacancy", "of": {"defect": "Fe vacancy", "charge": 0}, "method": {"name": "r²SCAN supercell, relaxed in a fixed cell", "program": "dft", "known_error": "In 25 pure metals the vacancy's energy was 0.3 eV from the measured one on average and up to 1.1 eV off; no alloy or metallic compound was checked, and of magnetic compounds only two oxides, whose O vacancies were 0.3 and 0.9 eV too high."}, "notes": ["It is in an antiferromagnetic supercell of 128 atoms that repeats every 11.1 Å.", "In the compound the chemical potential of Fe is at most its element's, and wherever it is lower, the vacancy costs less by as much.", "The remaining notes are on the crystal's structure and ground state.", "r²SCAN puts the magnetic metals Cr, Fe and Co too low in energy beside many of their compounds, so one that has been made can seem unstable, most of all where that element is among its competing phases.", "r²SCAN can give a metal moments that are too large, or that the real one lacks, and can choose the wrong order."], "caution": "The crystal's structure or ground state is in some doubt; see the notes after the results.", "structure": {"cell": {"a": 5.539}, "sites": [["Mn", "3c", 0, 0.5, 0.5], ["Fe", "8g", 0.2459, 0.2459, 0.2459], ["Si", "1a", 0, 0, 0], ["Si", "1b", 0.5, 0.5, 0.5], ["Si", "3d", 0.5, 0, 0]], "relaxed_in": "r²SCAN", "starting_structure": "a calculated one, made by putting other elements into a structure from the Materials Project or the Crystallography Open Database and relaxing it with the learned potential PET-OMat"}, "values": {"formation_energy_with_its_atom_put_in_its_element_eV": 0.72, "the_same_with_no_atom_moved_eV": 1.24, "element_as": "ferromagnetic bcc Fe (space group Im-3m)", "change_of_net_moment_muB": 0.0}, "ground_state": {"method": "r²SCAN", "program": "dft", "energy_above_hull_meV_per_atom": 86, "magnetic_order": "antiferromagnetic"}, "notes_on_the_results": {"notes": ["A magnetic order or a slight distortion makes its Fe atoms unlike, and this is the cheapest that was calculated.", "Relaxing moves the nearest atoms: 5 Si by up to 0.11 Å inwards; 3 Mn by 0.17 Å inwards; 5 Fe by 0.04 Å outwards on average.", "A learned potential (PET-OMat) gave DFT its first guesses, and found no other low minimum by pushing the atoms around this vacancy. Also relaxed: another Fe, 0.01 eV higher (its largest move is Mn's 0.16 Å).", "The remaining notes are on the crystal's structure and ground state.", "In its magnetic order, a distortion shifts atoms by up to 0.02 Å, which is averaged out in the structure that is given."]}, "run_times": {"this_property": ["Choice of a supercell: 2 s on 16 vCPUs (AMD EPYC).", "The learned potential PET-OMat, relaxations of a supercell with a vacancy (127 atoms, 2 defect positions): 36 s on 16 vCPUs (AMD EPYC).", "r²SCAN relaxation in a fixed cell, 3 runs (3×3×3 k-mesh, spin-polarised): from 7.2 min (127 atoms, 4 steps) to 11 min (127 atoms, 5 steps) on 16 vCPUs (Intel Xeon), summing to 28 min.", "r²SCAN single point, 2 runs (32 atoms, spin-polarised): 45 s (108 k-points) and 1.7 min (432 k-points) on 4 vCPUs (AMD EPYC).", "r²SCAN single point, 4 runs (127 atoms, spin-polarised): from 4.7 min (3×3×3 k-mesh) to 30 min (108 k-points) on 16 vCPUs, summing to 67 min.", "Together these used 26 vCPU-hours.", "Its runs, timed or not, include those on the perfect crystal, but not any shared ones behind its element's energy."]}}